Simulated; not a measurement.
{"formula": "Mg2Ni5GaB2", "space_group": "P4/mbm", "property": "optical response and colour of a metal", "method": {"name": "r²SCAN", "program": "dft", "known_error": "In our tests on 21 metals, its reflectance near 633 nm missed the measured one by 4 percentage points in the median, but by 19 to 28 in copper, TiN and AuAl₂, and in an earlier test by 38 in VN."}, "notes": ["The spectrum is that of independent particles, without local fields or spin–orbit coupling. The free electrons' damping isn't calculated, but taken as 0.1 eV. The transitions between bands are smeared by 0.1 eV, and their lifetimes, which would smooth peaks and dips, are left out.", "A reflectance is a flat surface's at normal incidence, and the colour is that of its mirror reflection in daylight. They and ε are means over polarisations. The film is free-standing and has that mean ε, and the sunlight is AM1.5G. The sphere is far smaller than the wavelength, and a value for a range is a mean over photon energy.", "The lowest plasmon is taken as the first energy at which ε₁ rises through zero with an ε₂ under 2, or under 5 if that zero is sharp. The strongest peak of energy loss can lie far higher. Over 8 eV ε₁ often grazes zero, so the plasmon can be many eV wide, and another zero could have counted. Its energy hasn't been tested against measurement."], "values": {"unscreened_plasma_energy_of_free_electrons_eV": 3.96, "least_unscreened_plasma_energy_over_polarisations_eV": 3.06, "polarisation_of_plasmon_and_onset": "along c", "lowest_plasmon_eV": 15.03, "interband_onset_eV": null, "reflectance_percent": {"450 nm": 46, "550 nm": 53, "633 nm": 55, "650 nm": 55}, "permittivity_at_633_nm": {"ε1": -3.3, "ε2": 15}, "interband_ε2": {"0.5 eV": 61, "0.75 eV": 43, "1 eV": 44, "1.25 eV": 29, "1.5 eV": 19, "2 eV": 15, "3 eV": 8.6, "5 eV": 8.5}, "plasmonic_quality_−ε1/ε2_at_633_nm": 0.22, "colour_CIELAB": {"L*": 78, "a*": 0, "b*": 7, "C*": 7}, "sunlight_absorbed_by_an_opaque_piece_percent": 40, "daylight_through_a_10_nm_film_percent": 32, "width_of_hyperbolic_range_eV": 0.0, "absorption_of_a_small_sphere_in_water_um2_per_um3": {"400 to 700 nm": 22, "700 to 1350 nm": 5.7}, "mean_interband_ε2_from_800_to_2500_nm": 37}, "structure": {"cell": {"a": 8.658, "c": 2.91}, "sites": [["Mg", "4g", 0.1766, 0.6766, 0], ["Ni", "2c", 0, 0.5, 0.5], ["Ni", "8j", 0.0692, 0.2227, 0.5], ["Ga", "2a", 0, 0, 0], ["B", "4g", 0.3793, 0.8793, 0]], "relaxed_in": "r²SCAN", "starting_structure": "a calculated one from the Alexandria database"}, "ground_state": {"method": "r²SCAN", "program": "dft", "energy_above_hull_meV_per_atom": 7, "magnetic_order": "none"}, "notes_on_the_results": {"notes": ["The free electrons' plasma energy is 3.96 eV (3.1 across c and 5.3 along c). The plasmon is given for light polarised along c, where the crystal conducts best. That polarisation's ε₁ first rises through zero at 3.35 eV, but with an ε₂ of 8.5 that is too damped to count as a plasmon. The lowest zero that is sharp, or has little loss, is the plasmon at 15.03 eV.", "For light polarised along c, the ε₂ of the transitions between bands is already over 1 at 0.3 eV, the lowest energy that is looked at, so no onset is given. A clear window, in which it stays under 1 just above the plasmon, is looked for only where the plasmon lies under 5 eV.", "At 633 nm, by axis, ε is −0.17 + 15i across c and −9.7 + 14i along c. Depending on the polarisation, it reflects 50% across c and 65% along c, a contrast of 15 points.", "The absorption of a small sphere of it in water has no strong, clear peak between 0.5 and 5 eV, but rises to 54 μm² per μm³ by 5 eV. The sphere's plasmon needs ε₁ near −3.5 and a small ε₂.", "From 3.84 eV to 4.85 eV, ε₁ is negative for one polarisation and positive for another, and that is the widest of several such stretches. But to count as hyperbolic it has to be larger in size than ε₂ in both, and no such range is 0.05 eV wide. Within that stretch it comes nearest at 4.60 eV, where ε is 2.2 + 8.1i across c and −1.9 + 7.1i along c."]}, "run_times": {"this_property": ["r²SCAN single point with independent-particle optics (20 atoms, 288 k-points, 144-point k-mesh for the optics, 255 bands, k·p interpolation between the k-points): 3.2 min on 4 vCPUs (AMD EPYC)."]}}